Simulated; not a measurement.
{"formula": "(NH4)2Fe3(P2O7)2·2H2O", "space_group": "P2_1/c", "property": "Bader charges", "method": {"name": "r²SCAN+U+rVV10 (U = 2.5 eV on Fe), with Bader's analysis of the density", "program": "our DFT code", "known_error": "In our tests on over 100 crystals, our DFT code's and VASP's mean charges of an element differed by 0.01 e in the median, and by about 0.3 e at most, in perchlorates, where our DFT code's match a calculation with all the electrons."}, "notes": ["Sites are numbered by element in the order of the structure's list, and are given only where an element's atoms differ by 0.05 e or more.", "A Bader charge is not an oxidation state: in a salt it's usually smaller, and in an alloy it also counts how the atoms share the space.", "Our own script averages the atoms' charges, and gives any maximum of the density on a bond between two like atoms of a non-metal or metalloid to those atoms.", "The remaining notes are on the crystal's structure and ground state.", "In our tests on oxides, the gap in r²SCAN with a U missed measured ones by 0.5 eV on average, and was about as often too wide as too narrow.", "r²SCAN+U+rVV10 can choose the wrong magnetic order, or give one to a crystal that really has none."], "values": {"mean_charges_e": {"N": -1.19, "H": 0.55, "Fe": 1.56, "P": 3.86, "O": -1.52}, "charges_of_unlike_sites_e": {"H1": 0.65, "H2": 0.64, "H3": 0.47, "H4": 0.52, "H5": 0.49, "H6": 0.54, "O1": -1.55, "O2": -1.55, "O3": -1.54, "O4": -1.56, "O5": -1.61, "O6": -1.29, "O7": -1.54, "O8": -1.54}, "mean_basin_volumes_Å3": {"N": 15.5, "H": 2.3, "Fe": 9.6, "P": 2.8, "O": 15.5}}, "structure": {"cell": {"a": 9.271, "b": 8.104, "c": 9.377, "beta": 99.44}, "sites": [["N", "4e", 0.4352, 0.2309, 0.0187], ["H", "4e", 0.2166, 0.0253, 0.7409], ["H", "4e", 0.3738, 0.5123, 0.2043], ["H", "4e", 0.3514, 0.1964, 0.5401], ["H", "4e", 0.4374, 0.1223, 0.0783], ["H", "4e", 0.4243, 0.203, 0.9115], ["H", "4e", 0.4637, 0.7113, 0.9476], ["Fe", "2a", 0, 0, 0], ["Fe", "4e", 0.1338, 0.6384, 0.9984], ["P", "4e", 0.0964, 0.2031, 0.2895], ["P", "4e", 0.3015, 0.5558, 0.7346], ["O", "4e", 0.003, 0.2088, 0.1396], ["O", "4e", 0.0394, 0.0784, 0.3876], ["O", "4e", 0.1278, 0.1297, 0.8605], ["O", "4e", 0.189, 0.6207, 0.6104], ["O", "4e", 0.2538, 0.1348, 0.2618], ["O", "4e", 0.2695, 0.507, 0.1617], ["O", "4e", 0.3008, 0.6474, 0.8758], ["O", "4e", 0.4542, 0.5386, 0.6991]], "relaxed_in": "r²SCAN+U+rVV10 (U = 2.5 eV on Fe)", "starting_structure": "a measured one from the Crystallography Open Database"}, "ground_state": {"method": "r²SCAN+U+rVV10", "program": "our DFT code", "energy_above_hull_meV_per_atom": 0, "magnetic_order": "antiferromagnetic"}, "run_times": {"this_property": ["Our DFT code, r²SCAN+U+rVV10 single point with Bader charges (74 atoms, 54 k-points, spin-polarised): 3.8 min on 16 vCPUs (AMD EPYC)."]}}